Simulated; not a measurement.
{"formula": "MgScCrS4", "space_group": "Imma", "property": "infrared spectrum", "method": {"name": "r²SCAN, from the harmonic vibrations at Γ and the Born charges, with those charges from Berry phases, and with the electronic permittivity in PBEsol+U (U = 2.8 eV on Cr)", "program": "dft", "known_error": "In our tests of r²SCAN on 200 measured infrared and Raman lines of 41 crystals, half of the frequencies were within 1.6% and nine in ten within 7%, soft ones worst, but no intensity was compared with a measurement; none of those tests was on a magnet."}, "notes": ["By symmetry, the optical modes are 5Ag + 2B1g + 4B2g + 4B3g, seen in Raman spectra alone; 8B1u + 6B2u + 6B3u, seen in infrared spectra alone; and 4Au, seen in neither.", "Only a few kinds of bond are examined in naming a mode's motion, so it may also stretch others.", "The lines are at their harmonic, transverse frequencies. Stability away from Γ wasn't calculated. Intensities are areas, averaged over directions and for a mole of the formula as it's written. A relative one has the largest as 100, and is null where symmetry forbids the line. Brackets give the direction of the field that is absorbed. Only the main shares of the kinetic energy are given.", "The remaining notes are on the crystal's structure and ground state.", "r²SCAN can choose the wrong magnetic order, or give one to a crystal that really has none."], "caution": "Some of these results are doubtful; see the notes after them.", "values": {"infrared_active_lines": 20, "strongest_line_cm-1": 267, "its_intensity_km_per_mol": 575, "total_intensity_km_per_mol": 3560, "highest_polar_longitudinal_frequency_cm-1": 413, "lines": [{"frequency_cm-1": 106, "symmetry": "Au", "relative_intensity": null, "raman_active": false, "kinetic_energy": "Sc 51%, S 40%"}, {"frequency_cm-1": 109, "symmetry": "B2u (∥ b)", "relative_intensity": 0, "raman_active": false, "kinetic_energy": "Sc 45%, S 40%"}, {"frequency_cm-1": 116, "symmetry": "B2u (∥ b)", "relative_intensity": 0, "raman_active": false, "kinetic_energy": "Sc 43%, S 34%, Mg 22%"}, {"frequency_cm-1": 118, "symmetry": "B3u (∥ a)", "relative_intensity": 0, "raman_active": false, "kinetic_energy": "S 49%, Cr 40%"}, {"frequency_cm-1": 129, "symmetry": "B3u (∥ a)", "relative_intensity": 8, "raman_active": false, "kinetic_energy": "S 41%, Cr 26%, Mg 19%"}, {"frequency_cm-1": 146, "symmetry": "B1u (∥ c)", "relative_intensity": 1, "raman_active": false, "kinetic_energy": "S 38%, Mg 28%, Sc 18%"}, {"frequency_cm-1": 165, "symmetry": "B1u (∥ c)", "relative_intensity": 13, "raman_active": false, "kinetic_energy": "Sc 51%, Cr 29%, S 20%"}, {"frequency_cm-1": 168, "symmetry": "Au", "relative_intensity": null, "raman_active": false, "kinetic_energy": "Cr 52%, S 28%, Sc 19%"}, {"frequency_cm-1": 175, "symmetry": "B3g", "relative_intensity": null, "raman_active": true, "kinetic_energy": "Mg 51%, S 49%"}, {"frequency_cm-1": 186, "symmetry": "Ag", "relative_intensity": null, "raman_active": true, "kinetic_energy": "Mg 51%, S 49%"}, {"frequency_cm-1": 188, "symmetry": "B2g", "relative_intensity": null, "raman_active": true, "kinetic_energy": "S 57%, Mg 43%"}, {"frequency_cm-1": 216, "symmetry": "B1g", "relative_intensity": null, "raman_active": true, "kinetic_energy": "S 100%"}, {"frequency_cm-1": 222, "symmetry": "B2g", "relative_intensity": null, "raman_active": true, "kinetic_energy": "S 91%"}, {"frequency_cm-1": 223, "symmetry": "B3g", "relative_intensity": null, "raman_active": true, "kinetic_energy": "S 97%"}, {"frequency_cm-1": 227, "symmetry": "B1g", "relative_intensity": null, "raman_active": true, "kinetic_energy": "S 100%"}, {"frequency_cm-1": 233, "symmetry": "Ag", "relative_intensity": null, "raman_active": true, "kinetic_energy": "S 99%"}, {"frequency_cm-1": 258, "symmetry": "B2u (∥ b)", "relative_intensity": 80, "raman_active": false, "kinetic_energy": "S 52%, Sc 43%"}, {"frequency_cm-1": 258, "symmetry": "Au", "relative_intensity": null, "raman_active": false, "kinetic_energy": "S 59%, Cr 39%", "motion": "stretches Cr–S"}, {"frequency_cm-1": 261, "symmetry": "B1u (∥ c)", "relative_intensity": 61, "raman_active": false, "kinetic_energy": "S 50%, Sc 40%"}, {"frequency_cm-1": 267, "symmetry": "B3u (∥ a)", "relative_intensity": 5, "raman_active": false, "kinetic_energy": "S 54%, Cr 42%", "motion": "stretches Cr–S"}, {"frequency_cm-1": 267, "symmetry": "B2u (∥ b)", "relative_intensity": 100, "raman_active": false, "kinetic_energy": "S 56%, Sc 28%"}, {"frequency_cm-1": 271, "symmetry": "B1u (∥ c)", "relative_intensity": 1, "raman_active": false, "kinetic_energy": "S 67%, Cr 28%", "motion": "stretches Cr–S"}, {"frequency_cm-1": 274, "symmetry": "B3u (∥ a)", "relative_intensity": 92, "raman_active": false, "kinetic_energy": "Cr 46%, S 44%", "motion": "stretches Cr–S"}, {"frequency_cm-1": 277, "symmetry": "B2g", "relative_intensity": null, "raman_active": true, "kinetic_energy": "S 94%", "motion": "stretches Cr–S"}, {"frequency_cm-1": 284, "symmetry": "B1u (∥ c)", "relative_intensity": 38, "raman_active": false, "kinetic_energy": "Cr 67%, S 32%", "motion": "stretches Cr–S"}, {"frequency_cm-1": 287, "symmetry": "Ag", "relative_intensity": null, "raman_active": true, "kinetic_energy": "S 92%"}, {"frequency_cm-1": 287, "symmetry": "B2u (∥ b)", "relative_intensity": 11, "raman_active": false, "kinetic_energy": "Mg 51%, Cr 31%"}, {"frequency_cm-1": 288, "symmetry": "B3g", "relative_intensity": null, "raman_active": true, "kinetic_energy": "S 89%"}, {"frequency_cm-1": 288, "symmetry": "Au", "relative_intensity": null, "raman_active": false, "kinetic_energy": "S 72%, Sc 28%"}, {"frequency_cm-1": 314, "symmetry": "B1u (∥ c)", "relative_intensity": 23, "raman_active": false, "kinetic_energy": "Mg 46%, Sc 33%"}, {"frequency_cm-1": 314, "symmetry": "B3u (∥ a)", "relative_intensity": 5, "raman_active": false, "kinetic_energy": "Mg 48%, Sc 31%, Cr 20%"}, {"frequency_cm-1": 351, "symmetry": "Ag", "relative_intensity": null, "raman_active": true, "kinetic_energy": "S 80%, Mg 20%", "motion": "stretches Mg–S"}, {"frequency_cm-1": 351, "symmetry": "B1u (∥ c)", "relative_intensity": 54, "raman_active": false, "kinetic_energy": "S 68%, Sc 16%"}, {"frequency_cm-1": 352, "symmetry": "B3g", "relative_intensity": null, "raman_active": true, "kinetic_energy": "S 65%, Mg 35%", "motion": "stretches Mg–S"}, {"frequency_cm-1": 355, "symmetry": "B2u (∥ b)", "relative_intensity": 38, "raman_active": false, "kinetic_energy": "S 63%, Cr 16%", "motion": "stretches Mg–S and Cr–S"}, {"frequency_cm-1": 375, "symmetry": "B2g", "relative_intensity": null, "raman_active": true, "kinetic_energy": "S 57%, Mg 43%", "motion": "stretches Mg–S"}, {"frequency_cm-1": 376, "symmetry": "B3u (∥ a)", "relative_intensity": 76, "raman_active": false, "kinetic_energy": "S 61%, Mg 18%, Sc 15%", "motion": "stretches Mg–S"}, {"frequency_cm-1": 382, "symmetry": "Ag", "relative_intensity": null, "raman_active": true, "kinetic_energy": "S 81%, Mg 19%", "motion": "stretches Mg–S"}, {"frequency_cm-1": 383, "symmetry": "B1u (∥ c)", "relative_intensity": 13, "raman_active": false, "kinetic_energy": "S 65%, Sc 20%", "motion": "stretches Mg–S"}]}, "structure": {"cell": {"a": 7.35, "b": 7.394, "c": 10.421}, "sites": [["Mg", "4e", 0, 0.25, 0.6237], ["Sc", "4a", 0, 0, 0], ["Cr", "4c", 0.25, 0.25, 0.25], ["S", "8h", 0, 0.0287, 0.247], ["S", "8i", 0.2386, 0.25, 0.0162]], "relaxed_in": "r²SCAN", "starting_structure": "a calculated one from the Materials Project"}, "ground_state": {"method": "r²SCAN", "program": "dft", "energy_above_hull_meV_per_atom": 27, "magnetic_order": "antiferromagnetic"}, "notes_on_the_results": {"notes": ["Those differ slightly, which adds to the error of any difference between the runs, and can by itself fail a check.", "HSE06 gave no electronic permittivity. The response to a field didn't converge with the k-points of our usual mesh, and no finer one was run. So PBEsol stood in for HSE06, with a U of 2.8 eV on Cr. In our tests PBEsol+U's value was 8 to 34% above HSE06's in seven magnets, and 81% in one with a narrow gap, so it doesn't compare well with another crystal's in HSE06.", "The second strongest line, at 274 cm⁻¹, is 92% as strong as the strongest, so a small error could make them change places.", "The Born charges, as means over directions and each element's atoms, are 2.33 for Mg, 3.63 for Sc, 2.24 for Cr and −2.05 for S. A line's dipole needn't follow from the mean Born charges, since their principal values run from 2.20 to 5.82 for Sc and from 1.39 to 3.55 for Cr.", "The remaining notes are on the crystal's structure and ground state.", "Without a U, the gap in r²SCAN of a compound with moments on an open d shell can be several times too narrow."]}, "run_times": {"this_property": ["r²SCAN finite-difference Γ-point phonons with their ground state (28 atoms, 36 k-points, spin-polarised): 14 min on 16 vCPUs (AMD EPYC).", "r²SCAN single point with Berry-phase polarisation, 16 runs (28 atoms, 48 k-points, spin-polarised): 24 to 45 s each on 16 vCPUs (AMD EPYC), summing to 9.5 min.", "HSE06 single point (28 atoms, 8 k-points, spin-polarised): 56 s on 16 vCPUs (AMD EPYC).", "HSE06 DFPT permittivity and Born charges with their ground state (28 atoms, 8 k-points, spin-polarised): 38 min on 32 vCPUs (AMD EPYC).", "PBEsol+U single point (28 atoms, 3×3×3 k-mesh, spin-polarised): 42 s on 4 vCPUs (Intel Xeon Platinum 8375C).", "PBEsol+U single point (28 atoms, 72 k-points, spin-polarised): 19 s on 16 vCPUs (AMD EPYC).", "PBEsol+U single point with band energies, 3 runs (28 atoms, 72 k-points, spin-polarised): from 20 s (bands at 7 k-points) to 35 s (bands at 43 k-points) on 16 vCPUs (AMD EPYC), summing to 77 s.", "PBEsol+U DFPT permittivity and Born charges with their ground state (28 atoms, 8 k-points, spin-polarised): 2.3 min on 16 vCPUs (AMD EPYC).", "PBEsol+U DFPT permittivity and Born charges with their ground state (28 atoms, 36 k-points, further k-points of its own for the field's response, spin-polarised): 3.5 min on 16 vCPUs (AMD EPYC).", "Together these used 29 vCPU-hours."]}}